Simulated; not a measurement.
{"formula": "CaRh4Sn6", "space_group": "I-42m", "property": "orbital make-up of the electronic states", "method": {"name": "r²SCAN, with Löwdin's projections of the states", "program": "our DFT code", "known_error": "In our tests on 61 crystals, our DFT code and VASP agreed within 0.05 eV on a centre and 1 point on a share nine times in ten, but another choice of orbitals often changes a share by 10 to 60% of itself, and typically moves a centre by 0.1 eV, or by 0.3 for an early metal's d and 0.7 for a metal's p."}, "notes": ["Our DFT code projects the states on free atoms' orbitals, made orthogonal by Löwdin's method, and our own script averages over energy, so counts and shares are approximate.", "A shell's centre is the mean energy of the middle 80% of its filled states, over all its element's atoms, and its marks are the means around their 10% and 90% points. Its count includes its share of the bonds, so a formally empty shell has one too.", "Energies are from the Fermi level, and states are counted down to −12 eV, or −17 for Sn 5s and Sn 5p. A shell may have gaps between its marks, so its centre is a mean and needn't be a level. Weight in a distant band can pull a mark far out, and the centre too.", "Densities of states are of both spins, and are converged to about 5%, except beside narrow peaks and in dips. Those at the Fermi level are averaged over about 0.1 eV, so beside a steep edge they take in its tail.", "The rest of the states lies in shells that aren't named, such as most elements' outer s, or in no orbital, as between the atoms. Most metals' empty p shells aren't projected on, so their neighbours' counts and shares take in part of that weight.", "The empty d shell of Ca is projected on for the shares, and not for the counts.", "The d shell of Ca is wide enough to take in part of the neighbours' states, so its weight at the Fermi level can be too high.", "These states are calculated without spin–orbit coupling, which would split Sn 5p."], "values": {"filled_shells": {"Rh 4d": {"electrons_per_atom": 8.5, "centre_eV": -2.99, "lower_mark_eV": -5.1, "upper_mark_eV": -1.6}, "Sn 5s": {"electrons_per_atom": 1.4, "centre_eV": -7.89, "lower_mark_eV": -9.9, "upper_mark_eV": -3.4}, "Sn 5p": {"electrons_per_atom": 2.6, "centre_eV": -3.46, "lower_mark_eV": -7.1, "upper_mark_eV": -1.1}}, "states_at_the_fermi_level_per_eV_per_atom": 0.26, "mean_states_per_eV_per_atom_in_ranges_from_the_fermi_level": {"−1.5 to 0 eV": 0.34, "−0.3 to 0 eV": 0.21, "0 to 0.3 eV": 0.28, "0 to 1.5 eV": 0.46}, "shares_at_the_fermi_level_percent": {"Rh 4d": 45, "Sn 5p": 41, "Sn 5s": 5, "Ca 3d": 4, "the rest": 4}, "states_at_the_fermi_level_per_eV_per_atom_of_its_element": {"Ca 3d": 0.12, "Rh 4d": 0.32, "Sn 5s": 0.025, "Sn 5p": 0.19}}, "structure": {"cell": {"a": 6.945, "c": 9.674}, "sites": [["Ca", "2a", 0, 0, 0], ["Rh", "8i", 0.1801, 0.1801, 0.4206], ["Sn", "4c", 0, 0.5, 0], ["Sn", "8i", 0.1687, 0.1687, 0.7023]], "relaxed_in": "r²SCAN", "starting_structure": "a calculated one, made by putting other elements into a structure from the Materials Project or the Crystallography Open Database and relaxing it with the learned potential PET-OMat"}, "ground_state": {"method": "r²SCAN", "program": "our DFT code", "energy_above_hull_meV_per_atom": 0, "magnetic_order": "none"}, "notes_on_the_results": {"notes": ["Within 1.5 eV of the Fermi level the density of states, per eV and atom and averaged over about 0.1 eV, is highest (0.70) at −1.45 eV. Within 1.5 eV of the Fermi level it is lowest (0.20) at −0.20 eV."]}, "run_times": {"this_property": ["Our DFT code, r²SCAN single point with density of states, 2 runs (11 atoms, 7×7×7 k-mesh, 14×14×14 k-mesh for the density of states): 55 to 56 s each on 16 vCPUs (AMD EPYC).", "Of these, the runs added for the analysis of the shells (methods run: r²SCAN) used 15 vCPU-minutes.", "Of these, the runs added for the analysis of the Fermi level (methods run: r²SCAN) used 15 vCPU-minutes.", "A calculation may also rest on runs that weren't added for it."]}}